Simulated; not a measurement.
{"formula": "RbCuS", "space_group": "Pnma", "property": "Bader charges", "method": {"name": "r²SCAN+rVV10, with Bader's analysis of the density", "program": "our DFT code", "known_error": "In our tests on over 100 crystals, our DFT code's and VASP's mean charges of an element differed by 0.01 e in the median, and by about 0.3 e at most, in perchlorates, where our DFT code's match a calculation with all the electrons."}, "notes": ["A Bader charge is not an oxidation state: in a salt it's usually smaller, and in an alloy it also counts how the atoms share the space.", "Our own script averages the atoms' charges, and gives any maximum of the density on a bond between two like atoms of a non-metal or metalloid to those atoms.", "The remaining notes are on the crystal's structure and ground state.", "r²SCAN+rVV10 puts Cu's and Ag's filled d levels too high, so such a compound's gap is typically 0.6 to 1.1 eV too narrow, and can close."], "caution": "The crystal's structure or ground state is in some doubt; see the notes after the results.", "values": {"mean_charges_e": {"Rb": 0.81, "Cu": 0.25, "S": -1.07}, "mean_basin_volumes_Å3": {"Rb": 30.8, "Cu": 24.7, "S": 35.3}}, "structure": {"cell": {"a": 11.199, "b": 5.297, "c": 6.427}, "sites": [["Rb", "4c", 0.1579, 0.25, 0.4817], ["Cu", "4a", 0, 0, 0], ["S", "4c", 0.4178, 0.25, 0.718]], "relaxed_in": "r²SCAN+rVV10", "starting_structure": "a calculated one, made by putting other elements into a structure from the Materials Project or the Crystallography Open Database and relaxing it with the learned potential PET-OMat"}, "ground_state": {"method": "r²SCAN+rVV10", "program": "our DFT code", "energy_above_hull_meV_per_atom": 29, "magnetic_order": "none"}, "notes_on_the_results": {"notes": ["The basins leave out 5% of the cell, where the density is under 0.001 electrons per bohr³.", "The remaining notes are on the crystal's structure and ground state.", "The crystal lies 29 meV per atom above another structure of this formula, one from OQMD in space group Cmcm."]}, "run_times": {"this_property": ["Our DFT code, r²SCAN+rVV10 single point with Bader charges (12 atoms, 108 k-points): 42 s on 4 vCPUs (Intel Xeon)."]}}